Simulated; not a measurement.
{"formula": "Cu2SnGeAs4", "space_group": "I-4", "property": "band gap", "method": {"name": "HSE06, without phonons or spin–orbit coupling", "program": "dft", "known_error": "In our tests HSE06 closed several narrow gaps, of up to 0.3 eV, and an optical one of 0.75 eV. A zero can also be false where the real crystal has a lower symmetry."}, "structure": {"cell": {"a": 5.664, "c": 11.226}, "sites": [["Cu", "2a", 0, 0, 0], ["Cu", "2c", 0, 0.5, 0.25], ["Sn", "2b", 0, 0, 0.5], ["Ge", "2d", 0, 0.5, 0.75], ["As", "8g", 0.2208, 0.2349, 0.132]], "relaxed_in": "r²SCAN", "starting_structure": "a calculated one from the Open Quantum Materials Database"}, "values": {"band_gap_eV": 0.0, "band_gap_with_spin_orbit_eV": null}, "ground_state": {"method": "r²SCAN", "program": "dft", "energy_above_hull_meV_per_atom": 40, "band_gap_eV": 0.0, "band_gap_with_spin_orbit_eV": 0.0, "magnetic_order": "none"}, "notes_on_the_results": {"notes": ["HSE06 with spin–orbit coupling wasn't run, since so plain a metal would have no gap with it either."]}, "run_times": {"this_property": ["HSE06 single point with band energies (8 atoms, 75 k-points, bands at 7 k-points): 31 s on 16 vCPUs (AMD EPYC)."]}}